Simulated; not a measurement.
{"formula": "PbCd2F8", "space_group": "I-42m", "property": "band gap", "method": {"name": "HSE06, without phonons or spin–orbit coupling, but for the values that name the coupling", "program": "dft", "known_error": "In our tests on 31 oxides and halides of Zn, Cd, Ga, In, Ge, Sn or Sb, HSE06's gap was nearly always narrower than the measured one, by 0.55 eV on average."}, "notes": ["HSE06's band edges were sought on its k-mesh, at points where the ground state's bands lie at or near their edges, and where its own levels pointed to a narrower gap. So a place that symmetry doesn't fix is usually taken from those bands, and is only rough.", "The change that spin–orbit coupling makes to the gap is from HSE06 made self-consistent with it.", "Coordinates of k are in the reciprocal axes of the conventional cell."], "structure": {"cell": {"a": 5.181, "c": 11.299}, "sites": [["Pb", "2a", 0, 0, 0], ["Cd", "4e", 0, 0, 0.3236], ["F", "8i", 0.185, 0.185, 0.167], ["F", "8i", 0.2312, 0.2312, 0.4441]], "relaxed_in": "r²SCAN", "starting_structure": "a calculated one, made by putting other elements into a structure from the Materials Project or the Crystallography Open Database and relaxing it with the learned potential PET-OMat"}, "values": {"band_gap_eV": 3.53, "gap_type": "indirect", "valence_top_at": "near k = (0.52, 0, 0)", "conduction_bottom_at": "Γ", "least_direct_gap_eV": 4.02, "least_direct_gap_at": "Γ", "band_gap_with_spin_orbit_eV": 3.54, "least_direct_gap_with_spin_orbit_eV": 4.04}, "ground_state": {"method": "r²SCAN", "program": "dft", "energy_above_hull_meV_per_atom": 19, "band_gap_eV": 2.25, "band_gap_with_spin_orbit_eV": 2.26, "magnetic_order": "none"}, "run_times": {"this_property": ["HSE06 single point with band energies, 2 runs (11 atoms): 8 s (32 k-points, bands at 1 k-point) and 36 s (75 k-points, bands at 5 k-points) on 16 vCPUs (Intel Xeon).", "HSE06+SOC single point with band energies (11 atoms, 32 k-points, bands at 1 k-point): 82 s on 16 vCPUs (Intel Xeon).", "Together these used 34 vCPU-minutes."]}}